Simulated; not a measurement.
{"formula": "MnCrF5", "space_group": "C2/c", "property": "vacancy", "of": {"defect": "Mn vacancy", "charge": 0}, "method": {"name": "r²SCAN+U (U = 1.7 eV on Mn and 1 eV on Cr) supercell, relaxed in a fixed cell", "program": "dft", "known_error": ""}, "notes": ["It is in a ferromagnetic supercell of 84 atoms that repeats every 10.5 Å.", "With a U, the energy of elemental Mn has a shift that is fitted to measured formation enthalpies.", "In the compound the chemical potential of Mn is at most its element's, and wherever it is lower, the vacancy costs less by as much.", "Only the neutral defect was calculated, though in a crystal with a gap a charged one may cost less.", "The remaining notes are on the crystal's structure and ground state.", "In our tests on five chlorides and bromides, the gap in r²SCAN with a U was up to 1.5 eV too narrow. We have tested no fluoride, whose gap may be several eV too narrow.", "r²SCAN+U can choose the wrong magnetic order, or give one to a crystal that really has none."], "caution": "The crystal's structure or ground state is in some doubt; see the notes after the results.", "structure": {"cell": {"a": 8.627, "b": 6.291, "c": 7.382, "beta": 115.37}, "sites": [["Mn", "4e", 0, 0.4632, 0.25], ["Cr", "4a", 0, 0, 0], ["F", "4e", 0, 0.0905, 0.25], ["F", "8f", 0.0193, 0.2989, 0.9673], ["F", "8f", 0.2406, 0.0339, 0.628]], "relaxed_in": "r²SCAN+U (U = 1.7 eV on Mn and 1 eV on Cr)", "starting_structure": "a measured one from the Crystallography Open Database"}, "values": {"formation_energy_with_its_atom_put_in_its_element_eV": 6.98, "element_as": "Mn's fitted energy", "change_of_net_moment_muB": -7.0}, "ground_state": {"method": "r²SCAN+U", "program": "dft", "energy_above_hull_meV_per_atom": 15, "magnetic_order": "ferromagnetic", "kind_of_order_is_decided_in_this_method": false}, "notes_on_the_results": {"notes": ["Relaxing moves the nearest atoms: 7 F by 0.09 to 0.32 Å outwards. The distances that shorten by 0.4 Å or more, to under 3.6 Å, are 1 F–Mn from 2.40 to 1.88 Å and 1 F–F from 3.28 to 2.77 Å.", "The crystal's gap in r²SCAN+U is 2.41 eV, and the vacancy leaves 2.0 empty states about 0.2 eV above the valence band.", "If Mn's charge in the crystal is +2, as was assumed, its vacancy leaves two holes. A U can hold them on single atoms, so relaxations were started with them on chosen atoms, and with none chosen. In the lowest, they go partly to 1 Mn at 3.7 Å from the empty site. The moment within that atom's sphere is 3.4 μB, against 4.2 in the crystal. Of the three starts, one ended in that state. The start on 1 Cr at 3.4 Å and 1 Cr at 5.4 Å ended with them partly on 2 Mn at 3.7 Å, at about the same energy. The start with none chosen ended with them partly on 2 Mn at 3.7 Å, at about the same energy. No start put a lone hole on a single anion. Other placements may be lower.", "A learned potential (PET-OMat) gave DFT its first guess, and found no other low minimum by pushing the atoms around this vacancy. Four further starting structures for DFT had a new bond between two of the vacancy's anions, or one anion moved into the empty site. Those gave no clearly lower form.", "The remaining notes are on the crystal's structure and ground state.", "The magnetic order is undecided, since the lowest states are too close to rank with confidence.", "The gap depends on the order: in r²SCAN+U and on the same k-points, another state, with opposed spins and no net moment, has a gap that is 0.49 eV wider."]}, "run_times": {"this_property": ["The learned potential PET-OMat, relaxations of a supercell with a vacancy (83 atoms, 1 defect position): 2.3 min on 16 vCPUs (AMD EPYC).", "r²SCAN+U single point, 7 runs (spin-polarised): from 24 s (14 atoms, 108 k-points) to 2.9 min (83 atoms, 18 k-points) on 16 vCPUs, summing to 12 min.", "r²SCAN+U single point (14 atoms, 48 k-points, spin-polarised): 13 s on 4 vCPUs (AMD EPYC).", "r²SCAN+U relaxation in a fixed cell, 16 runs (8 k-points, spin-polarised): from 2.4 min (84 atoms, 5 steps) to 16 min (83 atoms, 25 steps) on 16 vCPUs (Intel Xeon), summing to 2.2 h.", "Together these used 40 vCPU-hours.", "Its runs, timed or not, include those on the perfect crystal, but not any shared ones behind its element's energy."]}}